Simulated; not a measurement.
{"title": "HF splitting its H–F bond over HfF₂ and O, with a second HF as the proton's relay, on fluorinated monoclinic HfO₂(001), with 7.6 bridging F per nm²", "sort": "a cation's further halogenation", "process": "chemical etching, by neutral molecules or atoms in a vacuum, with no ions, light or solvent", "equation": "*HfF₂ + *O + HF(g) + HF(g) → *HfF₂–F + *O–H + HF(g)", "notation": "A star marks an atom that is bound to the rest of the solid, a dot a dangling bond, and (g) one molecule or atom in the gas. A cation is written with every halogen that touches it, shared ones included, and without its other anions, so that isn't its valence.", "surface": "fluorinated monoclinic HfO₂(001), with 7.6 bridging F per nm².", "molecules": ["HF, hydrogen fluoride"], "series": [{"series": "A molecule parts over two of the surface's atoms (the etchant: HF; the surface: fluorinated monoclinic HfO₂(001), with 7.6 bridging F per nm²; the site: 1; the cation's halogens: F₂; the atoms to which its halves are drawn: Hf and O)", "what_changes": "the proton's relay", "here": "HF"}, {"series": "A molecule parts over two of the surface's atoms (the etchant: HF; the proton's relay: HF; the cation's halogens: F₂; the atoms to which its halves are drawn: a cation and O)", "what_changes": "the surface and its site", "here": "fluorinated monoclinic HfO₂(001), with 7.6 bridging F per nm²; site 1, Hf and O"}], "method": {"slab": "The slab was cut from the bulk crystal, with 4 trilayers, of which the lowest is held. Water was split on it, at places that were sought with the learned potential PET-MAD and ranked in r²SCAN+rVV10, and each OH was then replaced by F. Its back has the same ending, which is held too. For this record DFT relaxed all but the 28 held atoms of the slab's 104 (Hf₃₂O₅₆F₁₆), in a periodic cell of 10.18 by 10.37 Å at 90° (1.06 nm²) that is 27.5 Å high.", "dft": "Plane-wave PAW DFT, with a cutoff of 570 eV (around which the plane waves fade out), the Γ point alone, Gaussian smearing of 0.01 eV and a dipole correction. Each gas is one molecule in a box, at the same cutoff. Structures were converged on r²SCAN+rVV10's own forces, to 0.03 eV/Å unless a doubt says otherwise, by our optimiser, in which a learned potential only chooses the next point. Each energy is then a single point with a search for lower electronic states, magnetic ones included. The values in HSE06-D3(BJ), rev-vdW-DF2, RPBE and ωB97M-V are such single points on r²SCAN+rVV10's structures, and not those methods' own minima or saddles. RPBE has no dispersion term, so can put a state that dispersion binds, as it does a large adsorbed molecule, far too high.", "search": "Paths were searched with the potential PET-MAD (PET-MAD-S 1.6, learned from r²SCAN without spin), with D3(BJ) added. From 6 choices of reacting atoms it relaxed 153 poses with the bonds half made, tried to climb from 23 of them to saddles, and drove the bonds from 16 other starts, and found 13 paths, repeats included. The choices were of these sorts: over two bonded atoms; over two atoms that aren't bonded. One of the lowest paths was then tried in DFT. A lower path, or another reaction altogether, may exist. Any barrier between the gas and the path's start wasn't searched for in DFT. Beside those counts, a second search from 35 new starts, with another learned potential, offered DFT two further paths. The lowest product was also sought by a second search, from new starts.", "zero_point_terms": "They are harmonic, from the vibrations of 12 atoms at and around the reacting bonds, with all the others held."}, "known_errors": ["This sort of step hasn't been checked against measurements. Where 17 saddles from the same search were set against experiments, mostly for small molecules on silicon and metals, r²SCAN+rVV10's energy from the gas was off by 0.38 eV on average (70% of their mean size), and too low in 16.", "In a random 44 steps with a whole barrier, a harder search from another seed moved that by a mean 0.04 eV (3%), and lowered no highest saddle by over 0.05 eV, but in two it found only a barrier 0.3 or 0.5 eV (5 or 48%) higher. Of eight with a partial or stray path, it lowered one by 1.05 eV (75% of those barriers' mean). Of 11 with no barrier, it gave a saddle in one. ", "Energies are electronic ones, extrapolated to no smearing, with no zero-point, thermal or entropy terms and no spin–orbit coupling. They hold for this slab and coverage, and the slab's size wasn't varied for this case."], "doubts": ["Some of these results are doubtful; see the notes after them."], "reacting_bonds": {"mechanism_searched": "The molecule's F goes to Hf. Its H goes to O. The proton goes by way of a second HF, which takes it and gives up one of its own.", "site_and_mechanism": "over two bonded atoms", "bonds_to_form": ["Hf89–F105", "F107–H106", "O99–H108"], "bonds_to_break": ["F105–H106", "F107–H108"], "bonds_free_to_break_or_stay": ["Hf89–O99"]}, "outcome": "No barrier was found along this path. DFT followed it downhill to the reacted state. It starts 0.53 eV below the reactants apart, with the gas's nearest atom 2.3 Å from one of the surface's. The gas can also stay whole, as the adsorbed complex, and the barrier from that is unknown. The step's largest rise is from the path's end to the products apart.", "values": [{"quantity": "barrier from the path's start to its end", "definition": "No saddle was found, in r²SCAN+rVV10. The other methods didn't test that.", "eV": {"r²SCAN+rVV10": 0.0}}, {"quantity": "largest rise", "definition": "Each method's own largest rise from one state to a later one, between the reactants and the products, among the states that it calculated. In r²SCAN+rVV10 it's from the path's end to the products apart.", "eV": {"r²SCAN+rVV10": 0.62, "HSE06-D3(BJ)": 0.58, "rev-vdW-DF2": 0.56, "RPBE": 0.33, "ωB97M-V": 0.56}, "agreement": "The slab's 4 methods with dispersion span 0.06 eV, or 10% of r²SCAN+rVV10's value.", "zero_point_term_to_add_eV": {"r²SCAN+rVV10": -0.09}}, {"quantity": "adsorption energy", "definition": "The energy of the adsorbed complex less that of the reactants apart. It's negative where the gas binds, before it reacts. Only places near the reacting sites were searched.", "eV": {"HSE06-D3(BJ)": -1.39, "rev-vdW-DF2": -1.36, "RPBE": -0.69, "ωB97M-V": -1.46}, "zero_point_term_to_add_eV": {"r²SCAN+rVV10": 0.17}}, {"quantity": "reaction energy", "definition": "The energy of the products apart less that of the reactants apart. It's negative where the step releases energy. The surface after was relaxed from this path's end, and may not be in its lowest form.", "eV": {"r²SCAN+rVV10": -1.67, "HSE06-D3(BJ)": -1.54, "rev-vdW-DF2": -1.43, "RPBE": -0.98, "ωB97M-V": -1.66}, "agreement": "The slab's 4 methods with dispersion agree on the sign, and span 0.24 eV, or 14% of r²SCAN+rVV10's value. RPBE, without dispersion, has the same sign as r²SCAN+rVV10.", "zero_point_term_to_add_eV": {"r²SCAN+rVV10": 0.1}}, {"quantity": "reaction energy before anything leaves", "definition": "The energy of the path's end less that of the reactants apart.", "eV": {"r²SCAN+rVV10": -2.3, "HSE06-D3(BJ)": -2.11, "rev-vdW-DF2": -1.99, "RPBE": -1.31, "ωB97M-V": -2.22}, "agreement": "The slab's 4 methods with dispersion agree on the sign, and span 0.31 eV, or 13% of r²SCAN+rVV10's value. RPBE, without dispersion, has the same sign as r²SCAN+rVV10.", "zero_point_term_to_add_eV": {"r²SCAN+rVV10": 0.19}}, {"quantity": "desorption energy of what leaves", "definition": "The energy of the products apart less that of the path's end. It includes the surface's relaxation afterwards, and no barrier to it was searched for.", "eV": {"r²SCAN+rVV10": 0.62, "HSE06-D3(BJ)": 0.58, "rev-vdW-DF2": 0.56, "RPBE": 0.33, "ωB97M-V": 0.56}, "agreement": "The slab's 4 methods with dispersion agree on the sign, and span 0.06 eV, or 10% of r²SCAN+rVV10's value. RPBE, without dispersion, has the same sign as r²SCAN+rVV10.", "zero_point_term_to_add_eV": {"r²SCAN+rVV10": -0.09}}], "notes": ["A separate search over sites and conformers found no product of this equation alone that lies more than 0.05 eV below this path's."], "states": {"about": "All of these are r²SCAN+rVV10's, unless a key names another method. An atom's number is its place in the cell, and a bonded neighbour is any atom within about 1.3 times the sum of the covalent radii, which at a saddle can be a mere contact. Energies count from the surface before the step, with any arriving gas far away. Stiff vibrations are the harmonic ones above 1300 cm⁻¹, of the atoms around the reacting bonds alone. A slab's gap and edges are those of the whole thin slab at its k-points, surface states and underside included, so they aren't the material's own. Where a molecule has no bound empty level, its LUMO is a state of its box. The dipole is the whole cell's, and is positive where its positive end is on top.", "in_order": [{"state": "the surface before the step", "is": "a minimum", "lengths_Å": {"Hf89–O99": 1.92}, "bonded_neighbours_Å": {"Hf89": "O99 1.92, O81 2.03, O77 2.10, O75 2.16, F103 2.09, F94 2.12", "O99": "Hf89 1.92, Hf88 1.96"}, "bader_charges_e": {"Hf89": 2.72, "O99": -1.22}, "gap_eV": {"r²SCAN+rVV10": 4.79, "HSE06-D3(BJ)": 5.96}, "band_edges_from_the_vacuum_eV": {"r²SCAN+rVV10": {"highest_filled": -8.08, "lowest_empty": -3.28}, "HSE06-D3(BJ)": {"highest_filled": -8.86, "lowest_empty": -2.9}}, "dipole_e_Å": 0.01, "angles_deg": {"Hf89–O99–Hf88": 114}}, {"state": "the first arriving gas", "is": "a molecule of HF", "lengths_Å": {"F105–H106": 0.92}, "stiff_vibrations_per_cm": [4095], "bonded_neighbours_Å": {"F105": "H106 0.92", "H106": "F105 0.92"}, "bader_charges_e": {"F105": -0.72, "H106": 0.72}, "homo_lumo_gap_eV": {"r²SCAN+rVV10": 9.73, "HSE06-D3(BJ)": 10.74}}, {"state": "the second arriving gas", "is": "a molecule of HF", "lengths_Å": {"F107–H108": 0.92}, "stiff_vibrations_per_cm": [4095], "bonded_neighbours_Å": {"F107": "H108 0.92", "H108": "F107 0.92"}, "bader_charges_e": {"F107": -0.72, "H108": 0.72}, "homo_lumo_gap_eV": {"r²SCAN+rVV10": 9.73, "HSE06-D3(BJ)": 10.74}}, {"state": "the adsorbed complex", "is": "a minimum off the path, the lowest that was found with the gas whole, which may lie at another site", "lengths_Å": {"F107–H106": 1.4, "F105–H106": 0.99, "F107–H108": 0.97, "F105–Hf89": 2.22, "H108–F104": 1.48}, "stiff_vibrations_per_cm": [2723, 3189], "bonded_neighbours_Å": {"Hf89": "O99 1.95, O81 2.04, O77 2.14, O75 2.24, F103 2.10, F94 2.14, F105 2.22", "F104": "Hf90 2.16, Hf88 2.24", "F105": "H106 0.99, Hf89 2.22", "H106": "F105 0.99", "F107": "H108 0.97", "H108": "F107 0.97"}, "bader_charges_e": {"Hf89": 2.77, "F104": -0.78, "F105": -0.76, "H106": 0.76, "F107": -0.75, "H108": 0.76, "sum over the atoms from the gas": 0.01}, "gap_eV": {"r²SCAN+rVV10": 4.79, "HSE06-D3(BJ)": 5.96}, "dipole_e_Å": 0.03}, {"state": "the path's start", "is": "no minimum, but the point from which DFT's free relaxation began, as the potential's search placed it", "energy_eV": -0.53, "lengths_Å": {"Hf89–F105": 4.62, "F107–H106": 1.75, "O99–H108": 2.29, "F105–H106": 0.93, "F107–H108": 0.93, "Hf89–O99": 1.94}}, {"state": "the path's end", "is": "a minimum", "energy_eV": -2.3, "lengths_Å": {"Hf89–F105": 1.98, "F107–H106": 0.96, "O99–H108": 0.99, "F105–H106": 1.53, "F107–H108": 1.66, "Hf89–O99": 2.09}, "stiff_vibrations_per_cm": [3244, 3433], "bonded_neighbours_Å": {"Hf89": "F105 1.98, F94 2.09, F103 2.10, O81 2.04, O99 2.09, O77 2.18, O75 2.30", "O99": "H108 0.99, Hf88 2.07, Hf89 2.09", "F105": "Hf89 1.98", "H106": "F107 0.96", "F107": "H106 0.96", "H108": "O99 0.99"}, "bader_charges_e": {"Hf89": 2.81, "O99": -1.3, "F105": -0.74, "H106": 0.75, "F107": -0.76, "H108": 0.66}, "gap_eV": {"r²SCAN+rVV10": 4.77, "HSE06-D3(BJ)": 5.94}, "dipole_e_Å": -0.19}, {"state": "the surface after the step", "is": "a minimum", "lengths_Å": {"Hf89–F105": 1.92, "O99–H108": 0.97, "Hf89–O99": 2.12}, "stiff_vibrations_per_cm": [3783], "bonded_neighbours_Å": {"Hf89": "F105 1.92, F94 2.09, F103 2.11, O81 2.04, O99 2.12, O77 2.22, O75 2.32", "O99": "H108 0.97, Hf88 2.08, Hf89 2.12", "F105": "Hf89 1.92", "H108": "O99 0.97"}, "bader_charges_e": {"Hf89": 2.81, "O99": -1.27, "F105": -0.71, "H108": 0.63}, "gap_eV": {"r²SCAN+rVV10": 4.77, "HSE06-D3(BJ)": 5.94}, "band_edges_from_the_vacuum_eV": {"r²SCAN+rVV10": {"highest_filled": -8.11, "lowest_empty": -3.34}, "HSE06-D3(BJ)": {"highest_filled": -8.91, "lowest_empty": -2.97}}, "dipole_e_Å": -0.01}, {"state": "the leaving gas", "is": "a molecule of HF", "lengths_Å": {"F107–H106": 0.92}, "stiff_vibrations_per_cm": [4092], "bonded_neighbours_Å": {"H106": "F107 0.92", "F107": "H106 0.92"}, "bader_charges_e": {"H106": 0.72, "F107": -0.72}, "homo_lumo_gap_eV": {"r²SCAN+rVV10": 9.74, "HSE06-D3(BJ)": 10.74}}]}, "structures": {"about": "Positions in Å of the reacting groups and the atoms that hold them, with the vacuum along +z. The minima and saddles are r²SCAN+rVV10's. The slab is periodic in its plane, so two bonded atoms may be printed a cell apart.", "the path's start": "O75 2.71 1.29 13.68; O77 3.17 -1.24 13.95; O81 5.07 1.66 14.68; Hf88 1.67 2.78 15.04; Hf89 3.72 0.27 15.29; F94 5.37 -0.96 15.76; O99 2.52 1.46 16.25; F103 2.71 -1.17 16.41; F105 4.82 0.21 19.78; H106 4.07 0.77 19.88; F107 2.68 1.75 19.46; H108 2.58 1.69 18.53", "the path's end": "O75 2.68 1.31 13.74; O77 3.21 -1.23 13.98; O81 5.04 1.66 14.64; Hf88 1.60 2.83 14.90; Hf89 3.80 0.26 15.46; F94 5.39 -1.07 15.66; O99 2.20 1.36 16.24; F103 2.69 -1.23 16.44; F105 4.53 0.73 17.23; H106 3.66 1.27 18.37; F107 2.86 1.62 18.75; H108 2.26 1.53 17.21"}, "notes_on_the_results": {"doubts": ["A form in which half of the F have changed places with O is lower by about 0.01 eV for each F."]}, "run_times": ["search for the step's paths with the learned potential PET-MAD and D3(BJ) (108 atoms): 3,806 s on 16 vCPUs (AMD EPYC).", "starts for a second search with the learned potential PET-MAD and D3(BJ) (108 atoms): 210 s on 8 vCPUs (Intel Xeon).", "searches for saddles and their ends with a learned potential, and not DFT (108 atoms): 103 s on one shared H100.", "single points on a second search's paths with the learned potential PET-MAD and D3(BJ) (108 atoms): 152 s on 4 vCPUs (AMD EPYC).", "r²SCAN+rVV10 relaxation, with the learned potential PET-MAD choosing the steps, 9 runs (104 to 108 atoms): 46 to 172 s each on 16 vCPUs (AMD EPYC).", "r²SCAN+rVV10 single point, with a search for lower electronic states, 11 runs (104 to 108 atoms): 93 to 163 s each on 16 vCPUs (AMD EPYC).", "r²SCAN+rVV10 relaxation of a molecule in the DFT code, with the learned potential PET-MAD choosing the steps, 2 runs (2 atoms): 11 to 20 s each on 8 vCPUs (AMD EPYC).", "r²SCAN+rVV10 single point of a molecule in the DFT code, with a search for lower electronic states, 2 runs (2 atoms): 17 to 21 s each on 8 vCPUs (AMD EPYC).", "r²SCAN+rVV10 search for saddles and their ends in the DFT code, with the learned potential PET-MAD choosing the steps (108 atoms): 252 s on 16 vCPUs (AMD EPYC).", "search for the lowest product with the learned potential PET-MAD and D3(BJ), 2 runs (106 to 108 atoms): 193 to 313 s each on 16 vCPUs (AMD EPYC, Intel Xeon).", "first guesses at the step's saddles with the learned potential PET-MAD and D3(BJ) (106 atoms): 240 s on 16 vCPUs (Intel Xeon).", "relaxations with a learned potential, and not DFT (106 atoms): 28 s on one shared H100.", "checks of the proposed structures with the learned potential PET-MAD and D3(BJ) (106 atoms): 22 s on 8 vCPUs (Intel Xeon).", "rev-vdW-DF2 single point of a molecule in the DFT code, with a search for lower electronic states, 2 runs (2 atoms): 9 to 15 s each on 8 vCPUs (AMD EPYC).", "RPBE single point of a molecule in the DFT code, with a search for lower electronic states, 2 runs (2 atoms): 6 to 12 s each on 8 vCPUs (AMD EPYC).", "HSE06-D3(BJ) single point of a molecule in the DFT code, with a search for lower electronic states, 2 runs (2 atoms): 12 to 19 s each on 8 vCPUs (AMD EPYC).", "ωB97M-V single point of a molecule in the DFT code, with a search for lower electronic states, 2 runs (2 atoms): 30 to 53 s each on 8 vCPUs (AMD EPYC).", "rev-vdW-DF2 single point, with a search for lower electronic states (104 atoms): 61 s on 16 vCPUs (AMD EPYC).", "RPBE single point, with a search for lower electronic states (104 atoms): 49 s on 16 vCPUs (AMD EPYC).", "HSE06-D3(BJ) single point, with a search for lower electronic states (104 atoms): 26 s on one H200.", "ωB97M-V single point, with a search for lower electronic states (104 atoms): 38 s on one H200.", "rev-vdW-DF2 single points on 3 structures in the DFT code, with a search for lower electronic states (108 atoms): 185 s on 16 vCPUs (AMD EPYC).", "RPBE single points on 3 structures in the DFT code, with a search for lower electronic states (108 atoms): 177 s on 16 vCPUs (AMD EPYC).", "HSE06-D3(BJ) single points on 3 structures in the DFT code, with a search for lower electronic states (108 atoms): 71 s on one H100.", "ωB97M-V single points on 3 structures in the DFT code, with a search for lower electronic states (108 atoms): 131 s on one H100.", "r²SCAN+rVV10 force constants by finite differences in the DFT code, 4 runs (104 to 108 atoms): 586 to 850 s each on 16 vCPUs (AMD EPYC).", "r²SCAN+rVV10 force constants by finite differences in the DFT code, 2 runs (2 atoms): 25 to 39 s each on 8 vCPUs (AMD EPYC)."]}